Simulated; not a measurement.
{"formula": "Sb2Te5", "space_group": "C2/m", "property": "surface energy and band edges", "of": {"face": "(1 0 0)", "termination": "Te, with Sb at 0.14 Å beneath it as cut"}, "method": {"name": "r²SCAN+rVV10 on a slab", "program": "dft"}, "notes": ["The cut breaks only long contacts, 5.2 Sb–Te (3.46 Å) per nm², for the two new faces together.", "The slab is bare and stoichiometric. A learned potential (PET-OMat) chose its cut and starting positions, from which r²SCAN+rVV10 relaxed it.", "The values leave out spin–orbit coupling.", "The remaining notes are on the crystal's structure and ground state.", "Without spin–orbit coupling, a narrow gap in r²SCAN+rVV10 of a compound of Sb, Te, Hg or Tl can be too wide as well as too narrow.", "With spin–orbit coupling a gap in r²SCAN+rVV10 is usually too narrow, so it needn't be nearer the real one than the gap without."], "caution": "Some of these results are doubtful; see the notes after them.", "structure": {"cell": {"a": 15.301, "b": 4.145, "c": 9.238, "beta": 110.61}, "sites": [["Sb", "4i", 0.3756, 0, 0.6731], ["Te", "2a", 0, 0, 0], ["Te", "4i", 0.1339, 0, 0.5429], ["Te", "4i", 0.4239, 0, 0.1633]], "relaxed_in": "r²SCAN+rVV10", "starting_structure": "a calculated one from the Open Quantum Materials Database", "slab": {"atoms": 14, "thickness_A": 14.3, "surface_cell": {"a": 4.15, "b": 9.24, "gamma": 90.0}}}, "values": {"surface_energy_J_per_m2": null, "ionisation_energy_eV": null, "electron_affinity_eV": null}, "ground_state": {"method": "r²SCAN+rVV10", "program": "dft", "energy_above_hull_meV_per_atom": 109, "magnetic_order": "none"}, "notes_on_the_results": {"notes": ["More than 3.5 Å below the face, neighbouring atoms move 0.7 Å against each other as the slab relaxes, so it may no longer be a piece of this crystal. So its figures are unreliable, and none is given as a value."], "on_the_method": {"known_error": "None applies, since it gives no value."}}, "run_times": {"this_property": ["The learned potential PET-OMat, first guess at the structure, which DFT may not use (7 atoms): 9 s on 4 vCPUs (AMD EPYC).", "The learned potential PET-OMat, screening and relaxations of candidate slabs, 3 runs (at most 128 atoms): from 23 s (1 face) to 3.5 min (16 faces) on 16 vCPUs (AMD EPYC), summing to 4.4 min.", "r²SCAN+rVV10 relaxation in a fixed cell, 4 runs (18 k-points, cell with vacuum): from 20 s (21 atoms, 2 steps) to 80 s (14 atoms, 19 steps) on 16 vCPUs (AMD EPYC), summing to 2.8 min.", "r²SCAN+rVV10 single point, 5 runs: from 19 s (7 atoms, 105 k-points) to 35 s (14 atoms, 21 k-points, cell with vacuum) on 4 vCPUs (AMD EPYC), summing to 2.0 min.", "r²SCAN+rVV10 single point, 3 runs (cell with vacuum): from 13 s (14 atoms, 28 k-points) to 18 s (21 atoms, 21 k-points) on 16 vCPUs (AMD EPYC), summing to 46 s.", "r²SCAN+rVV10 single point with band energies (21 atoms, 21 k-points, bands at 24 k-points, cell with vacuum): 33 s on 16 vCPUs (AMD EPYC).", "r²SCAN+rVV10 single point with band energies, 2 runs (7 atoms, bands at 1 k-point): 10 s (80 k-points) and 11 s (60 k-points) on 4 vCPUs (AMD EPYC).", "HSE06 single point with band energies (7 atoms, 60 k-points, bands at 5 k-points): 21 s on 16 vCPUs (AMD EPYC).", "HSE06 single point (14 atoms, 8 k-points, cell with vacuum): 35 s on 16 vCPUs (AMD EPYC).", "Together these used 2.7 vCPU-hours.", "These runs were for 3 cuts of its faces together."]}}